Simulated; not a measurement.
{"formula": "Sr3SnGe3", "space_group": "Cmcm", "property": "orbital make-up of the electronic states", "method": {"name": "r²SCAN, with Löwdin's projections of the states", "program": "our DFT code", "known_error": "In our tests on 61 crystals, our DFT code and VASP agreed within 0.05 eV on a centre and 1 point on a share nine times in ten, but another choice of orbitals often changes a share by 10 to 60% of itself, and typically moves a centre by 0.1 eV, or by 0.3 for an early metal's d and 0.7 for a metal's p."}, "notes": ["Our DFT code projects the states on free atoms' orbitals, made orthogonal by Löwdin's method, and our own script averages over energy, so counts and shares are approximate.", "A shell's centre is the mean energy of the middle 80% of its filled states, over all its element's atoms, and its marks are the means around their 10% and 90% points. Its count includes its share of the bonds, so a formally empty shell has one too.", "Energies are from the Fermi level, and states are counted down to −17 eV. A shell may have gaps between its marks, so its centre is a mean and needn't be a level. Weight in a distant band can pull a mark far out, and the centre too.", "Densities of states are of both spins, and are converged to about 5%, except beside narrow peaks and in dips. Those at the Fermi level are averaged over about 0.1 eV, so beside a steep edge they take in its tail.", "The rest of the states lies in shells that aren't named, such as most elements' outer s, or in no orbital, as between the atoms. Most metals' empty p shells aren't projected on, so their neighbours' counts and shares take in part of that weight.", "The empty d shell of Sr is projected on for the shares, and not for the counts.", "The d shell of Sr is wide enough to take in part of the neighbours' states, so its weight at the Fermi level can be too high.", "These states are calculated without spin–orbit coupling, which would split Sn 5p."], "values": {"filled_shells": {"Sn 5s": {"electrons_per_atom": 1.6, "centre_eV": -7.15, "lower_mark_eV": -9.7, "upper_mark_eV": -2.9}, "Sn 5p": {"electrons_per_atom": 3.0, "centre_eV": -2.47, "lower_mark_eV": -6.6, "upper_mark_eV": -0.7}, "Ge 4s": {"electrons_per_atom": 1.6, "centre_eV": -8.26, "lower_mark_eV": -10.2, "upper_mark_eV": -4.1}, "Ge 4p": {"electrons_per_atom": 3.4, "centre_eV": -2.21, "lower_mark_eV": -6.0, "upper_mark_eV": -0.7}}, "states_at_the_fermi_level_per_eV_per_atom": 0.36, "mean_states_per_eV_per_atom_in_ranges_from_the_fermi_level": {"−1.5 to 0 eV": 0.52, "−0.3 to 0 eV": 0.23, "0 to 0.3 eV": 0.58, "0 to 1.5 eV": 0.39}, "shares_at_the_fermi_level_percent": {"Ge 4p": 44, "Sr 4d": 35, "Sn 5p": 9, "Sn 5s": 6, "Ge 4s": 3, "the rest": 4}, "states_at_the_fermi_level_per_eV_per_atom_of_its_element": {"Sr 4d": 0.29, "Sn 5s": 0.14, "Sn 5p": 0.24, "Ge 4s": 0.027, "Ge 4p": 0.37}}, "structure": {"cell": {"a": 4.687, "b": 11.395, "c": 14.68}, "sites": [["Sr", "4c", 0, 0.0033, 0.25], ["Sr", "8f", 0, 0.2938, 0.099], ["Sn", "4a", 0, 0, 0], ["Ge", "4c", 0, 0.7141, 0.25], ["Ge", "8f", 0, 0.415, 0.6072]], "relaxed_in": "r²SCAN", "starting_structure": "a calculated one from the Alexandria database"}, "ground_state": {"method": "r²SCAN", "program": "our DFT code", "energy_above_hull_meV_per_atom": 45, "magnetic_order": "none"}, "notes_on_the_results": {"notes": ["Within 1.5 eV of the Fermi level the density of states, per eV and atom and averaged over about 0.1 eV, is highest (0.86) at −0.85 eV. Within 1.5 eV of the Fermi level it is lowest (0.21) at −0.20 eV."]}, "run_times": {"this_property": ["Our DFT code, r²SCAN single point with density of states, 2 runs (14 atoms, 192 k-points, 1,125-point k-mesh for the density of states): 64 to 79 s each on 16 vCPUs.", "Of these, the runs added for the analysis of the shells (methods run: r²SCAN) used 21 vCPU-minutes.", "Of these, the runs added for the analysis of the Fermi level (methods run: r²SCAN) used 17 vCPU-minutes.", "A calculation may also rest on runs that weren't added for it."]}}